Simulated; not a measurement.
{"formula": "C15H11IO4", "space_group": "P-1", "property": "refractive index and optical absorption", "method": {"name": "r²SCAN+rVV10 by independent particles, moved to HSE06's gap, without excitons, local fields, phonons or spin–orbit coupling", "program": "dft", "known_error": "In our tests on three crystals of molecules or rare-gas atoms the refractive index was 6 to 9% too high, partly because their relaxed cells are denser than the measured ones."}, "notes": ["Local fields, which are strong in a molecule or a molecular ion, would lower the index most along its bonds, and can halve the birefringence, though they hardly changed a carbonate's. If p, d or f levels of I form a band edge, spin–orbit coupling mixes them, which can brighten a weak or forbidden transition, though not one that parity forbids, and can shrink the spread between polarisations.", "The onsets rest on HSE06's gap, which is too narrow in such crystals, and leave out excitons, which lower a real edge and so take back much of that error, or reverse it. In our two tests, that gap lay 0.3 and 0.4 eV above the measured edge of absorption.", "Coordinates of k are in the reciprocal axes of the conventional cell.", "The remaining notes are on the crystal's structure and ground state.", "In a crystal of molecules, the gap in r²SCAN+rVV10 was typically 35 to 45% narrower than by G₀W₀ in our tests."], "caution": "Some of these results are doubtful; see the notes after them.", "structure": {"cell": {"a": 7.22, "b": 8.001, "c": 11.819, "alpha": 76.65, "beta": 85.29, "gamma": 83.7}, "sites": [["C", "2i", 0.0357, 0.2742, 0.4703], ["C", "2i", 0.0579, 0.2443, 0.59], ["C", "2i", 0.0695, 0.8474, 0.333], ["C", "2i", 0.1165, 0.7896, 0.5682], ["C", "2i", 0.1871, 0.753, 0.9093], ["C", "2i", 0.1837, 0.7492, 0.0269], ["C", "2i", 0.2199, 0.6136, 0.7416], ["C", "2i", 0.219, 0.9115, 0.3719], ["C", "2i", 0.2245, 0.6013, 0.8679], ["C", "2i", 0.2166, 0.5928, 0.106], ["C", "2i", 0.2416, 0.8813, 0.492], ["C", "2i", 0.2576, 0.4413, 0.0671], ["C", "2i", 0.2628, 0.445, 0.9485], ["C", "2i", 0.3148, 0.4117, 0.423], ["C", "2i", 0.3446, 1.0124, 0.287], ["H", "2i", 0.0508, 0.8721, 0.2402], ["H", "2i", 0.1724, 0.2925, 0.6224], ["H", "2i", 0.162, 0.8737, 0.8465], ["H", "2i", 0.1557, 0.8687, 0.0561], ["H", "2i", 0.21, 0.5875, 0.1987], ["H", "2i", 0.2785, 0.5028, 0.479], ["H", "2i", 0.2856, 0.3205, 0.1294], ["H", "2i", 0.3094, 0.0276, 0.195], ["H", "2i", 0.3545, 0.9307, 0.5258], ["H", "2i", 0.4008, 0.2995, 0.4687], ["H", "2i", 0.3905, 0.4721, 0.3437], ["O", "2i", 0.1301, 0.766, 0.6875], ["O", "2i", 0.15, 0.3582, 0.387], ["O", "2i", 0.2851, 0.5058, 0.6892], ["O", "2i", 0.4777, 0.0786, 0.3092], ["I", "2i", 0.3253, 0.2042, 0.9039]], "relaxed_in": "r²SCAN+rVV10", "starting_structure": "a measured one from the Crystallography Open Database"}, "values": {"refractive_index_at_long_wavelengths": 1.85, "electronic_permittivity": 3.41, "refractive_index_at_589_nm": 1.92, "refractive_index_at_589_nm_by_polarisation": {"at 30° from a": 1.76, "at 35° from b": 1.95, "at 48° from c": 2.04}, "birefringence_at_long_wavelengths": 0.222, "birefringence_at_589_nm": 0.273, "abbe_number": 15, "onset_of_direct_absorption_at_1_per_μm_eV": 3.7, "onset_above_band_gap_eV": 0.03, "onset_of_direct_absorption_at_10_per_μm_eV": 3.93, "direct_absorption_at_589_nm_per_μm": 0, "efficiency_of_an_ideal_solar_cell_0.5_μm_thick_by_direct_absorption_percent": 0.6}, "ground_state": {"method": "r²SCAN+rVV10", "program": "dft", "energy_above_hull_meV_per_atom": 268, "magnetic_order": "none"}, "notes_on_the_results": {"notes": ["Every transition is moved up by 0.75 eV, which makes the least direct gap 3.70 eV, as in HSE06. The band gap in HSE06 is 3.67 eV, and without phonons nothing is absorbed between the two.", "The transition across r²SCAN+rVV10's least direct gap, at the zone-boundary point k = (0, 0, 0.5), is weak: its Kane energy 2|p|²/m is 0.39 eV, as a mean over polarisations. The first transition at that point whose mean Kane energy is 1 eV or more lies 0.41 eV higher.", "Some polarisation reaches 1 per μm at 3.70 eV, and at 3.94 eV all of them do, a spread of 0.24 eV. The first polarisation lies at 42° from b and the last at 31° from c, 80° apart.", "Up to 11 eV, the mean ε₂, smoothed by 0.1 eV, has peaks of 4.2 at 4.1 eV, 3.8 at 5.3 eV, 3.9 at 6.3 eV and 3.8 at 7.8 eV.", "Spin–orbit coupling, which is left out, narrows the least direct gap by 0.08 eV, and may move the onsets by as much.", "The remaining notes are on the crystal's structure and ground state.", "Its volume ends 6% smaller than in the measured structure from which it began. The calculation leaves out thermal and zero-point expansion."]}, "run_times": {"this_property": ["HSE06 single point with band energies (62 atoms, 18 k-points, bands at 7 k-points): 26 s on 32 vCPUs (AMD EPYC).", "r²SCAN+rVV10 single point with independent-particle optics (62 atoms, 32 k-points, 268 bands, k·p interpolation between the k-points): 1.7 min on 16 vCPUs (Intel Xeon).", "r²SCAN+rVV10 single point with independent-particle optics (62 atoms, 32 k-points, 1 k-point for the optics, 89 empty bands): 57 s on 16 vCPUs (Intel Xeon).", "Together these used 56 vCPU-minutes."]}}